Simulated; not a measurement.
{"formula": "Y4GaPS2", "space_group": "P2/m", "property": "orbital make-up of the electronic states", "method": {"name": "r²SCAN, with Löwdin's projections of the states", "program": "our DFT code", "known_error": "In our tests on 61 crystals, our DFT code and VASP agreed within 0.05 eV on a centre and 1 point on a share nine times in ten, but another choice of orbitals often changes a share by 10 to 60% of itself, and typically moves a centre by 0.1 eV, or by 0.3 for an early metal's d and 0.7 for a metal's p."}, "notes": ["Our DFT code projects the states on free atoms' orbitals, made orthogonal by Löwdin's method, and our own script averages over energy, so counts and shares are approximate.", "A shell's centre is the mean energy of the middle 80% of its filled states, over all its element's atoms, and its marks are the means around their 10% and 90% points. Its count includes its share of the bonds, so a formally empty shell has one too.", "Energies are from the Fermi level, and states are counted down to −17 eV. A shell may have gaps between its marks, so its centre is a mean and needn't be a level. Weight in a distant band can pull a mark far out, and the centre too.", "Densities of states are of both spins, and are converged to about 5%, except beside narrow peaks and in dips. Those at the Fermi level are averaged over about 0.1 eV, so beside a steep edge they take in its tail.", "The rest of the states lies in shells that aren't named, such as most elements' outer s, or in no orbital, as between the atoms. Most metals' empty p shells aren't projected on, so their neighbours' counts and shares take in part of that weight.", "The d shell of Y is wide enough to take in part of the neighbours' states, so its weight in the filled states and at the Fermi level can be too high."], "structure": {"cell": {"a": 7.002, "b": 3.939, "c": 7.003, "beta": 108.89}, "sites": [["Y", "2m", 0.2533, 0, 0.7572], ["Y", "2n", 0.2551, 0.5, 0.2515], ["Ga", "1a", 0, 0, 0], ["P", "1e", 0.5, 0.5, 0], ["S", "1f", 0, 0.5, 0.5], ["S", "1g", 0.5, 0, 0.5]], "relaxed_in": "r²SCAN", "starting_structure": "a calculated one from the Alexandria database"}, "values": {"filled_shells": {"Y 4d": {"electrons_per_atom": 2.0, "centre_eV": null, "lower_mark_eV": null, "upper_mark_eV": -0.5}, "Ga 4s": {"electrons_per_atom": 1.2, "centre_eV": -5.97, "lower_mark_eV": -6.7, "upper_mark_eV": -4.5}, "Ga 4p": {"electrons_per_atom": 2.4, "centre_eV": -1.06, "lower_mark_eV": -3.5, "upper_mark_eV": -0.4}, "P 3p": {"electrons_per_atom": 4.0, "centre_eV": -2.96, "lower_mark_eV": -3.9, "upper_mark_eV": -2.0}, "S 3p": {"electrons_per_atom": 4.7, "centre_eV": -4.76, "lower_mark_eV": -5.6, "upper_mark_eV": -3.8}}, "states_at_the_fermi_level_per_eV_per_atom": 0.2, "mean_states_per_eV_per_atom_in_ranges_from_the_fermi_level": {"−1.5 to 0 eV": 0.48, "−0.3 to 0 eV": 0.26, "0 to 0.3 eV": 0.21, "0 to 1.5 eV": 0.35}, "shares_at_the_fermi_level_percent": {"Y 4d": 66, "Ga 4p": 20, "S 3p": 5, "P 3p": 4, "the rest": 4}, "states_at_the_fermi_level_per_eV_per_atom_of_its_element": {"Y 4d": 0.27, "Ga 4s": 0.002, "Ga 4p": 0.33, "P 3p": 0.064, "S 3p": 0.041}}, "ground_state": {"method": "r²SCAN", "program": "our DFT code", "energy_above_hull_meV_per_atom": 58, "magnetic_order": "none"}, "notes_on_the_results": {"notes": ["Part of Y 4d lies far down, among the s bands, which pull its lower mark down to −8.8 eV, and can pull its centre too, which comes out at −3.00 eV, so neither is given as a value.", "Within 1.5 eV of the Fermi level the density of states, per eV and atom and averaged over about 0.1 eV, is highest (0.75) at −1.05 eV. It stays above half of that from −1.28 to −0.33 eV. Within 1.5 eV of the Fermi level it is lowest (0.14) at the lower end of that range."]}, "run_times": {"this_property": ["Our DFT code, r²SCAN single point with density of states (8 atoms, 324 k-points, 1,700-point k-mesh for the density of states): 28 s on 16 vCPUs (AMD EPYC)."]}}